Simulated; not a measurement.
{"formula": "C9H10NO9Sm", "space_group": "P-1", "property": "electric field gradients and quadrupole couplings", "method": {"name": "r²SCAN+rVV10", "program": "our DFT code", "known_error": "In our tests on 74 crystals, 83 quadrupole couplings of various elements lay typically 10% from the measured ones, and within 25% four times in five, though small ones can be far off."}, "notes": ["The gradients are for atoms at rest. Vzz is the tensor's principal value of largest size. A coupling is the size of eQVzz/h, for the isotope's tabulated quadrupole moment Q (Stone, IAEA, INDC(NDS)-0833, 2021). A site's number counts its element's sites in the structure's order.", "Our tests had no ²H, and no ¹⁴N in a molecule. Where water or a CH₃, NH₃ or NH₄ group turns, a measured coupling is an average, and can be far smaller.", "Any hyperfine field from the 4f moments of Sm is left out.", "The remaining notes are on the crystal's structure and ground state.", "Sm is calculated as trivalent, with its 4f electrons held in the core, so their moment and levels are left out. Its PAW file is pslibrary's, regenerated with an added f projector that was set by agreement with VASP.", "Sm's empty 4f level may really lie below the conduction band, and narrow the gap.", "The gap in r²SCAN+rVV10 is usually too narrow, unless a real 4f level lies inside it."], "caution": "Some of these results are doubtful; see the notes after them.", "values": {"sites": {"N": {"Vzz_1e21_V_per_m2": -3.96, "asymmetry": 0.55, "Vzz_axis": "at 89° to the line to its nearest atom, an H", "isotope": "14N", "quadrupole_coupling_size_MHz": 1.96, "highest_NQR_line_MHz": 1.74}, "H1": {"Vzz_1e21_V_per_m2": 3.26, "asymmetry": 0.14, "isotope": "2H", "quadrupole_coupling_size_MHz": 0.225, "highest_NQR_line_MHz": 0.177}, "H2": {"Vzz_1e21_V_per_m2": 2.78, "asymmetry": 0.05, "isotope": "2H", "quadrupole_coupling_size_MHz": 0.192, "highest_NQR_line_MHz": 0.146}, "H3": {"Vzz_1e21_V_per_m2": 2.91, "asymmetry": 0.16, "isotope": "2H", "quadrupole_coupling_size_MHz": 0.201, "highest_NQR_line_MHz": 0.159}, "H4": {"Vzz_1e21_V_per_m2": 2.92, "asymmetry": 0.16, "isotope": "2H", "quadrupole_coupling_size_MHz": 0.202, "highest_NQR_line_MHz": 0.159}, "H5": {"Vzz_1e21_V_per_m2": 2.8, "asymmetry": 0.04, "isotope": "2H", "quadrupole_coupling_size_MHz": 0.194, "highest_NQR_line_MHz": 0.147}, "H6": {"Vzz_1e21_V_per_m2": 2.72, "asymmetry": 0.05, "isotope": "2H", "quadrupole_coupling_size_MHz": 0.188, "highest_NQR_line_MHz": 0.143}, "H7": {"Vzz_1e21_V_per_m2": 2.83, "asymmetry": 0.06, "isotope": "2H", "quadrupole_coupling_size_MHz": 0.196, "highest_NQR_line_MHz": 0.15}, "H8": {"Vzz_1e21_V_per_m2": 2.91, "asymmetry": 0.08, "isotope": "2H", "quadrupole_coupling_size_MHz": 0.201, "highest_NQR_line_MHz": 0.155}, "H9": {"Vzz_1e21_V_per_m2": 3.09, "asymmetry": 0.16, "isotope": "2H", "quadrupole_coupling_size_MHz": 0.214, "highest_NQR_line_MHz": 0.169}, "H10": {"Vzz_1e21_V_per_m2": 4.27, "asymmetry": 0.1, "isotope": "2H", "quadrupole_coupling_size_MHz": 0.295, "highest_NQR_line_MHz": 0.229}, "Sm": {"Vzz_1e21_V_per_m2": null}, "C1": {"Vzz_1e21_V_per_m2": 3.77, "asymmetry": 0.26}, "C2": {"Vzz_1e21_V_per_m2": 3.71, "asymmetry": 0.3}, "C3": {"Vzz_1e21_V_per_m2": 1.16, "asymmetry": 0.35}, "C4": {"Vzz_1e21_V_per_m2": -2.77, "asymmetry": 0.86}, "C5": {"Vzz_1e21_V_per_m2": -3.32, "asymmetry": 0.66}, "C6": {"Vzz_1e21_V_per_m2": 2.23, "asymmetry": 0.45}, "C7": {"Vzz_1e21_V_per_m2": 1.92, "asymmetry": 0.21}, "C8": {"Vzz_1e21_V_per_m2": 3.53, "asymmetry": 0.33}, "C9": {"Vzz_1e21_V_per_m2": 3.81, "asymmetry": 0.3}, "O1": {"Vzz_1e21_V_per_m2": -11.1, "asymmetry": 0.65, "isotope": "17O", "quadrupole_coupling_size_MHz": 6.9, "highest_NQR_line_MHz": 1.93}, "O2": {"Vzz_1e21_V_per_m2": -12.5, "asymmetry": 0.38, "isotope": "17O", "quadrupole_coupling_size_MHz": 7.74, "highest_NQR_line_MHz": 2.26}, "O3": {"Vzz_1e21_V_per_m2": -13.1, "asymmetry": 0.75, "isotope": "17O", "quadrupole_coupling_size_MHz": 8.1, "highest_NQR_line_MHz": 2.23}, "O4": {"Vzz_1e21_V_per_m2": 12.0, "asymmetry": 0.94, "isotope": "17O", "quadrupole_coupling_size_MHz": 7.44, "highest_NQR_line_MHz": 1.99}, "O5": {"Vzz_1e21_V_per_m2": -12.1, "asymmetry": 0.47, "isotope": "17O", "quadrupole_coupling_size_MHz": 7.49, "highest_NQR_line_MHz": 2.16}, "O6": {"Vzz_1e21_V_per_m2": -11.3, "asymmetry": 0.69, "isotope": "17O", "quadrupole_coupling_size_MHz": 6.98, "highest_NQR_line_MHz": 1.94}, "O7": {"Vzz_1e21_V_per_m2": -12.9, "asymmetry": 0.63, "isotope": "17O", "quadrupole_coupling_size_MHz": 7.98, "highest_NQR_line_MHz": 2.25}, "O8": {"Vzz_1e21_V_per_m2": -14.0, "asymmetry": 0.84, "isotope": "17O", "quadrupole_coupling_size_MHz": 8.66, "highest_NQR_line_MHz": 2.35}, "O9": {"Vzz_1e21_V_per_m2": -12.9, "asymmetry": 0.51, "isotope": "17O", "quadrupole_coupling_size_MHz": 7.99, "highest_NQR_line_MHz": 2.29}}}, "structure": {"cell": {"a": 7.288, "b": 8.484, "c": 10.357, "alpha": 106.14, "beta": 98.69, "gamma": 94.44}, "sites": [["N", "2i", 0.1715, 0.0467, 0.4143], ["H", "2i", 0.0284, 0.6382, 0.6281], ["H", "2i", 0.0284, 0.7441, 0.261], ["H", "2i", 0.0993, 0.0449, 0.3206], ["H", "2i", 0.163, 0.4989, 0.6038], ["H", "2i", 0.1646, 0.6405, 0.3608], ["H", "2i", 0.268, 0.7374, 0.2537], ["H", "2i", 0.3423, 0.3205, 0.7201], ["H", "2i", 0.3369, 0.7932, 0.5855], ["H", "2i", 0.4071, 0.4516, 0.1043], ["H", "2i", 0.3924, 0.3508, 0.2056], ["Sm", "2i", 0.2668, 0.7429, 0.9057], ["C", "2i", 0.0306, -0.002, 0.0742], ["C", "2i", 0.086, 0.4622, 0.0259], ["C", "2i", 0.1656, 0.7471, 0.3216], ["C", "2i", 0.2127, 0.2001, 0.5101], ["C", "2i", 0.2156, 0.9025, 0.4368], ["C", "2i", 0.306, 0.203, 0.6414], ["C", "2i", 0.3046, 0.9065, 0.5644], ["C", "2i", 0.3481, 0.0584, 0.6676], ["C", "2i", 0.4378, 0.0618, 0.8095], ["O", "2i", 0.0581, 0.9261, 0.8376], ["O", "2i", 0.0615, 0.3623, 0.0916], ["O", "2i", 0.1395, 0.6005, 0.6714], ["O", "2i", 0.165, 0.3257, 0.477], ["O", "2i", 0.164, 0.9199, 0.0968], ["O", "2i", 0.2398, 0.51, -0.0022], ["O", "2i", 0.452, 0.9244, 0.8327], ["O", "2i", 0.5165, 0.587, 0.8259], ["O", "2i", 0.4928, 0.2001, 0.8955]], "relaxed_in": "r²SCAN+rVV10", "starting_structure": "a measured one from the Crystallography Open Database"}, "ground_state": {"method": "r²SCAN+rVV10", "program": "our DFT code", "energy_above_hull_meV_per_atom": 120, "magnetic_order_without_4f_moments": "none"}, "notes_on_the_results": {"notes": ["In 10²¹ V/m², Vzz comes out as +5.22 (asymmetry 0.13) at Sm. That isn't given as a value, since the 4f electrons are frozen as a round shell, which leaves out their own gradient.", "By Löwdin's projections, N's p orbital along the axis of Vzz holds 1.48 electrons, and the two across it 1.26 each on average. These counts move charge from anions to cations, so they compare only between sites with like neighbours, and to about 0.03 electron. In our tests such counts followed large changes of a gradient, but not always those of about 10%.", "Where the asymmetry is near 1, Vzz's sign and axis say little.", "The remaining notes are on the crystal's structure and ground state.", "Its volume ends 9% smaller than in the measured structure from which it began. The calculation leaves out thermal and zero-point expansion."]}, "run_times": {"this_property": ["Our DFT code, r²SCAN+rVV10 single point with electric field gradients (60 atoms, 75 k-points): 42 s on 16 vCPUs (AMD EPYC).", "Our DFT code, r²SCAN+rVV10 single point (60 atoms, 75 k-points): 50 s on 16 vCPUs (AMD EPYC).", "Together these used 25 vCPU-minutes."]}}